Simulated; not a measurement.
{"formula": "TmPd2Si2", "space_group": "I4/mmm", "property": "Raman spectrum", "method": {"name": "harmonic modes at Γ, from force constants by perturbation theory in r²SCAN", "program": "Our DFT code, with our own scripts for the modes and their symmetries", "known_error": "In our tests on 8 metals, half of 23 measured Raman lines were met within 2.1%, but three were 13 to 15% off."}, "notes": ["Only a few kinds of bond are examined in naming a mode's motion, so it may also stretch others.", "The lines' areas aren't calculated.", "The k-points can move a metal's low modes far: in our tests a denser mesh raised one by half in one metal, and made a large imaginary one real in another.", "Our tests of these vibrations against measurement had no crystal with a partly filled 4f shell in the core.", "The remaining notes are on the crystal's structure and ground state.", "Tm is calculated as trivalent, with its 4f electrons held in the core, so their moment and levels are left out. Its PAW file is pslibrary's, regenerated with an added f projector that was set by agreement with VASP."], "caution": "Some of these results are doubtful; see the notes after them.", "structure": {"cell": {"a": 4.098, "c": 9.902}, "sites": [["Tm", "2a", 0, 0, 0], ["Pd", "4d", 0, 0.5, 0.25], ["Si", "4e", 0, 0, 0.3842]], "relaxed_in": "r²SCAN", "starting_structure": "a calculated one from the Materials Project"}, "values": {"lines_allowed_by_symmetry": 4, "strongest_line_cm-1": null, "strongest_line_percent_of_area": null, "strongest_line_efficiency_1e-9_per_cm_per_sr": null, "total_efficiency_1e-9_per_cm_per_sr": null, "lines": [{"frequency_cm-1": 96, "symmetry": "B1g", "kinetic_energy_and_motion": "Pd 100%"}, {"frequency_cm-1": 143, "symmetry": "Eg", "kinetic_energy_and_motion": "Pd 87%"}, {"frequency_cm-1": 303, "symmetry": "Eg", "kinetic_energy_and_motion": "Si 87%; stretches Pd–Si"}, {"frequency_cm-1": 472, "symmetry": "A1g", "kinetic_energy_and_motion": "Si 100%; stretches Si–Si and Pd–Si"}], "optical_modes_by_where_symmetry_allows_them": {"Raman": "A1g + B1g + 2Eg", "infrared": "2A2u + 2Eu"}}, "ground_state": {"method": "r²SCAN", "program": "our DFT code", "energy_above_hull_meV_per_atom": 0, "magnetic_order_without_4f_moments": "none"}, "notes_on_the_results": {"notes": ["In r²SCAN the crystal has no gap, so any laser would be in resonance.", "A separate calculation of its harmonic spectrum, by frozen waves, found no imaginary mode at its own wavevectors."]}, "run_times": {"this_property": ["Our DFT code, r²SCAN DFPT Γ-point phonons with their ground state (5 atoms, 1,125 k-points): 63 s on 16 vCPUs (AMD EPYC)."]}}